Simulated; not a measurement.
{"formula": "Ag2GaAlTe4", "space_group": "I-4", "property": "point defect", "of": {"defect": "V on Ga's site"}, "method": {"name": "r²SCAN+rVV10 supercell at one k-point, searched from several starting structures in PBEsol, corrected for its size, and set against HSE06's band edges", "program": "VASP 6.6.1, with our DFT code for the band edges and the permittivity, and pydefect 0.10.1 for the correction", "known_error": "Twenty-nine levels of Ti to Cu, nearly all in tetrahedral semiconductors, were 0.2 eV from measured ones on average, but both in gaps of over 3.5 eV were 0.8 too high; formation energies were 0.5 eV off for Schottky and Frenkel pairs, nearly all in halides, and a like calculation of neutral oxygen vacancies was 0.8 eV off."}, "notes": ["Charges from +2 to −2 were calculated, in a supercell of 48 atoms whose images lie 11.7 Å apart. There, at one mean-value k-point, away from Γ, VASP relaxed 24 defect structures with PBEsol, and then, with r²SCAN+rVV10, the best at each charge that the defect held. A relaxation stops, often at its first step in the second functional, once it is predicted to gain under 4 meV more in the first or 8 meV in the second, and that gain is counted. One that runs out of steps may have up to 50 meV left. The size correction (after Kumagai and Oba) uses a static permittivity of 10.6 to 10.8 by axis.", "Where V has a partly filled d or f shell, its levels are less sure, since r²SCAN misplaces such a shell.", "The remaining notes are on the crystal's structure and ground state.", "r²SCAN+rVV10 puts Cu's and Ag's filled d levels too high, so such a compound's gap is typically 0.6 to 1.1 eV too narrow, and can close.", "With spin–orbit coupling a gap in r²SCAN+rVV10 is usually too narrow, so it needn't be nearer the real one than the gap without."], "structure": {"cell": {"a": 6.339, "c": 12.021}, "sites": [["Ag", "2a", 0, 0, 0], ["Ag", "2c", 0, 0.5, 0.25], ["Ga", "2b", 0, 0, 0.5], ["Al", "2d", 0, 0.5, 0.75], ["Te", "8g", 0.2305, 0.25, 0.6254]], "relaxed_in": "r²SCAN+rVV10", "starting_structure": "a calculated one from the Open Quantum Materials Database"}, "values": {"host_band_gap_eV": 1.64, "stable_charges": [1, 0, -1], "transition_levels": [{"charges": "+1/0", "above_valence_band_eV": 0.02, "below_conduction_band_eV": 1.62}, {"charges": "0/-1", "above_valence_band_eV": 1.24, "below_conduction_band_eV": 0.4}], "formation_energy_with_fermi_level_at_valence_band_top_eV": {"+2": 1.36, "+1": 0.8, "0": 0.82, "-1": 2.06, "-2": 4.53}, "formation_energy_with_fermi_level_in_mid_gap_eV": 0.82, "growth_for_these_energies": {"favours_the_defect": "most", "chemical_potentials_from_elements_at_0_K_eV": {"V": -0.89, "Ga": -0.45}, "in_equilibrium_with": ["elemental Ag", "solid AgAlTe₂ from the Materials Project", "solid VTe₂ (structure by analogy)"]}, "unpaired_electrons": {"+1": 1, "0": 2, "-1": 3}, "capture_of_a_carrier": {"charge_before": -1, "captures": "hole", "zero_phonon_line_eV": 1.24, "relaxation_energy_eV": 0.22, "mean_phonon_energy_meV": 18, "huang_rhys_factor": 12.2, "classical_barrier_to_nonradiative_capture_eV": 1.19, "emission_peak_if_radiative_eV": 1.02, "emission_width_at_300_K_eV": 0.26}}, "ground_state": {"method": "r²SCAN+rVV10", "program": "our DFT code", "energy_above_hull_meV_per_atom": 1, "magnetic_order": "none"}, "notes_on_the_results": {"notes": ["Aligned by the mean electrostatic potential, HSE06's valence-band top lies 0.29 eV below r²SCAN+rVV10's, and its conduction-band bottom 0.18 eV above r²SCAN+rVV10's, whose gap is 1.18 eV with the supercell's settings. These values leave out spin–orbit coupling, which narrows the ground state's gap by 0.17 eV. Unless it is said below, a deep level stays put while those edges move, so its depth changes by that edge's shift.", "At a charge of +1, with one unpaired electron and 69% of the atoms' spin on one V, it has 4 Te at 2.61 Å, where Ga had 4 Te at 2.63 Å. At a charge of 0, with two unpaired electrons and 86% of the atoms' spin on one V, it has 4 Te at 2.65 Å, where Ga had 4 Te at 2.63 Å. At a charge of −1, with three unpaired electrons and 92% of the atoms' spin on one V, it has 4 Te at 2.70 Å, where Ga had 4 Te at 2.63 Å.", "At a charge of −1 the defect can capture a hole from the valence-band top, which frees 1.24 eV. The atoms then move, by 5.2 amu^½ Å in mass-weighted distance, and give 0.22 eV to phonons, so the emission peaks at 1.02 eV. Of that relaxation, 0.04 eV is the correction for the cell's size, mostly for the ions' polarisation beyond it. The motion and its forces are only those within the cell. By the forces that set off that motion, the phonons' mean energy is 18 meV, and so the Huang–Rhys factor is 12. That makes the band 0.15 eV wide at half its height in the cold, and 0.26 eV at 300 K. The two states' parabolas cross 1.2 eV up, which is the classical barrier to capture without light. Any error in HSE06's gap passes into these energies. Stiff modes rule the phonons' mean energy, so the Huang–Rhys factor is a lower bound. This isn't the light of a transition within V's own d or f shells, which wasn't calculated. In our tests in GaN, this method's emission peaks were 0.15 to 0.9 eV too low.", "At a charge of +2 and −2, where it isn't stable, the last carriers may be the band's own, which only so small a cell holds near the defect. The level (+1/0) lies inside r²SCAN's own valence band, and would leave the gap if it moved with that edge to HSE06's. The level (+1/0) lies so near the valence-band top that the charge +1 may not be stable. Only the nearest neighbours are listed, so longer bonds may be left out."]}, "run_times": {"this_property": ["Our DFT code, r²SCAN single point, 2 runs (8 atoms): 11 s (36 k-points) and 14 s (144 k-points) on 4 vCPUs.", "Our DFT code, r²SCAN single point with band energies, 3 runs (8 atoms): from 9 s (75 k-points, bands at 4 k-points) to 19 s (36 k-points, bands at 62 k-points) on 4 vCPUs (AMD EPYC), summing to 39 s.", "Our DFT code, HSE06 single point with band energies (8 atoms, 75 k-points, bands at 4 k-points): 2.1 min on 16 vCPUs (AMD EPYC).", "Our DFT code, r²SCAN DFPT Γ-point phonons, permittivity and Born charges with their ground state (8 atoms, 5×5×5 k-mesh, 7×7×7 k-mesh for the density and further k-points of its own for the field's response): 86 s on 16 vCPUs (AMD EPYC).", "pydefect, finite-size charge corrections, 23 runs: 2 to 3 s each on 4 vCPUs, summing to 49 s.", "Its runs, timed or not, include those on the perfect crystal, and any on an element, but not those behind its hull of competing phases."]}}